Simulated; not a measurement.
{"material": "amorphous SiO₂/largely crystalline HfO₂ with an oxide layer of 75% Pm and 25% Mg", "family": "dipole layers between amorphous silica and largely crystalline hafnia", "design": {"dopant": "Pm", "codopant": "Mg", "share": 25}, "added_cations_1e14_per_cm2": {"Mg": 1.81, "Pm": 5.44}, "method": "Learned potentials made this structure. NEP89 quenched the two films, and PET-MAD relaxed them, and then, with every mass set to 25 u, melted the middle of the stack at 5000 K, held it at 3200 K for 4.5 ps, cooled it to 1400 K in 9 ps and then to 100 K, and relaxed it. r²SCAN in our DFT code at 500 eV (PAW, Γ point, dipole correction) then relaxed it for up to 12 steps, towards 0.12 eV/Å. Atoms tagged 0 stayed where the potentials put them, and those tagged 2 moved as one body. The undoped stacks' and crystalline oxides' values were calculated beforehand in our DFT code, with the same PAW files. A threshold shift is the vacuum step of a blank, which is the same stack with a layer of HfO₂, less this stack's. The learned potential is poor for open 4f shells, so it melted La in place of Pm, and only the DFT relaxation tells the two apart. There Pm is trivalent, with its 4f electrons held in the core, so their levels are left out of the gap.", "check_against_measurements": "This method missed its check: for six elements, differences between mean shifts were 0.32 V off, where 0.25 was allowed and predicting no change gives 0.44. That supports a large change's direction, and not its size. The other quantities are unchecked. No measured shift was compared for Pm.", "limits": "There is no silicon channel, gate metal or fixed charge, and the layer was put at the interface by hand. The potentials have no explicit long-range electrostatics. PET-MAD's energies favour large dipoles more than r²SCAN's do, so it probably exaggerates differences between layers. The slab's free faces can set its gap. The melt's height is fixed by an assumed volume for each oxide, which the added thickness mostly repeats.", "note": "This is one small glass. Its step scatters from glass to glass by 0.6 to 1.2 V, depending on the layer, so only the mean of many is a prediction. A state's shares are as our DFT code divides it among the atoms, and another division would give other shares.", "caution": "Some of these results are doubtful; see the notes after them.", "zero_of_the_shifts": "The blank only adds HfO₂ to HfO₂, which should shift nothing, yet its vacuum step lies 0.26 ± 0.05 V from that of the stack with no layer, for an unknown cause. So the zero of these shifts is unsure by about that much, and those from the blank were mostly more negative than the measured ones.", "threshold_shift_of_all_cells_V": {"mean": -0.619, "standard_error": 0.078, "cells": 128, "mean_from_the_stack_with_no_layer": -0.355}, "r2SCAN": {"vacuum_step_hafnia_less_silica_eV": -0.343, "slab_gap_eV": 4.043, "highest_filled_state_shares": {"Si": 0.0, "O": 0.95, "Hf": 0.03, "Mg": 0.01, "Pm": 0.01}, "lowest_empty_state_shares": {"Si": 0.08, "O": 0.61, "Hf": 0.0, "Mg": 0.0, "Pm": 0.3}, "threshold_shift_V": -1.137, "largest_force_left_eV_per_angstrom": 0.083, "dopants": {"Mg": {"effective_coordination_number": 4.34, "oxygen_bond_angstrom": 2.034, "share_of_its_oxygens_on_Si": 0.44, "share_of_its_oxygens_on_Hf": 0.67}, "Pm": {"effective_coordination_number": 4.68, "oxygen_bond_angstrom": 2.329, "share_of_its_oxygens_on_Si": 0.81, "share_of_its_oxygens_on_Hf": 0.23}}, "Si_O_Si_bridges": 38, "oxygens_on_one_Si": 20, "O_O_bonds": 0}, "structure_from_the_learned_potentials": {"cell_angstrom": [10.5, 10.5, 29.0], "elements": "Si O Si O O O O O O Si O O Si O O O Si O O O Si O O O Si O O O O O Si O Si Si Si Si Si Si O O O O O Si Si O O O Si O O Si O Si Si O O Si O Si O O O O Si O O O O O Si O O Hf O O O O O O O O Hf Hf O Hf O O Hf O O O O O O O O O Hf Hf Hf Hf Hf Hf Hf O Hf O O O O O Hf Hf Hf Hf O O O Hf O O O Hf O O O Hf O O O O O Hf Hf O O O O Hf O Hf O O Mg O Pm Pm Pm O O O Pm Pm O O O O Pm Mg O O O", "tags": "0010100110000100011111110000010100001110001101101101011001100100011011102112212211121121212121122212121112211112112122112222112222121221121212211111111111111111111", "positions_angstrom": [[4.132, 8.754, 5.829], [2.688, 8.373, 5.127], [0.297, 2.76, 11.262], [7.721, 10.191, 6.19], [9.223, 7.729, 12.879], [3.812, 10.216, 6.437], [1.936, 1.716, 5.947], [4.025, 3.121, 10.05], [5.253, 10.083, 12.661], [5.612, 3.394, 6.541], [0.353, 2.418, 8.037], [10.269, 0.332, 6.543], [8.254, 7.881, 8.364], [9.575, 3.017, 10.183], [8.756, 3.938, 7.799], [3.432, 5.638, 8.247], [9.342, 2.672, 8.631], [0.713, 4.164, 11.946], [2.527, 8.808, 16.377], [6.609, 3.132, 10.653], [5.755, 6.34, 16.237], [5.66, 5.412, 9.915], [8.143, 3.139, 12.899], [1.396, 6.519, 9.992], [0.407, 1.832, 6.499], [3.043, 1.366, 8.217], [9.001, 9.326, 8.347], [4.945, 4.82, 6.118], [0.233, 7.231, 5.448], [1.666, 2.228, 10.519], [9.237, 6.753, 5.887], [3.617, 7.879, 9.488], [8.638, 3.799, 6.172], [2.546, 6.866, 8.872], [3.883, 5.871, 6.692], [1.753, 7.31, 5.974], [2.243, 8.414, 14.856], [6.937, 3.85, 12.113], [3.583, 0.525, 10.659], [9.83, 2.774, 5.672], [2.514, 5.866, 5.797], [5.71, 3.415, 8.145], [5.135, 10.382, 15.229], [2.853, 5.513, 15.397], [7.04, 8.724, 5.971], [9.757, 6.244, 14.923], [3.04, 9.45, 13.82], [8.46, 1.379, 8.153], [5.495, 3.792, 9.669], [8.169, 0.52, 13.706], [4.424, 7.41, 6.717], [9.726, 7.799, 14.483], [5.634, 8.903, 5.167], [6.68, 6.425, 10.715], [9.019, 1.857, 13.485], [9.16, 6.843, 7.51], [8.917, 5.226, 5.459], [3.073, 1.728, 9.784], [7.935, 7.142, 9.8], [3.354, 1.25, 6.648], [6.888, 8.104, 7.493], [0.706, 8.491, 14.408], [7.098, 3.296, 5.876], [4.581, 2.198, 6.137], [8.854, 0.055, 7.303], [2.977, 4.203, 14.473], [3.807, 1.594, 13.73], [1.863, 7.658, 7.594], [5.967, 7.572, 11.54], [5.968, 7.438, 15.124], [4.313, 0.076, 13.884], [8.114, 7.74, 5.224], [9.253, 1.572, 23.819], [9.669, 10.403, 19.645], [5.694, 6.97, 17.807], [6.444, 1.57, 23.869], [9.254, 5.075, 23.816], [5.693, 10.234, 18.102], [1.514, 3.321, 22.057], [4.009, 8.571, 23.82], [3.036, 10.199, 18.463], [0.191, 8.632, 19.941], [1.705, 5.135, 18.492], [0.048, 10.319, 23.445], [8.22, 1.573, 20.078], [6.929, 1.536, 18.381], [4.004, 1.577, 23.815], [8.344, 3.466, 18.146], [7.881, 1.572, 22.346], [8.155, 6.837, 18.317], [4.045, 6.82, 21.86], [2.903, 8.495, 20.237], [9.259, 8.573, 23.819], [6.973, 1.654, 16.4], [5.463, 5.159, 19.843], [4.001, 5.075, 23.82], [6.443, 5.07, 23.87], [4.038, 3.328, 21.86], [6.997, 5.03, 18.512], [5.298, 6.822, 23.446], [1.674, 8.564, 18.478], [2.632, 5.073, 22.344], [9.648, 3.299, 19.725], [7.0, 8.595, 18.548], [4.258, 6.831, 19.763], [6.764, 3.322, 22.056], [0.05, 6.822, 23.441], [0.27, 1.613, 19.894], [8.271, 10.272, 18.063], [0.439, 6.867, 18.178], [5.505, 8.494, 19.938], [9.29, 3.32, 21.862], [4.348, 3.338, 19.758], [1.88, 1.601, 18.338], [7.88, 5.072, 22.345], [4.418, 10.306, 19.843], [9.293, 10.32, 21.862], [1.194, 5.072, 23.867], [8.187, 5.046, 20.209], [9.606, 6.844, 19.741], [1.193, 1.571, 23.873], [6.45, 8.573, 23.871], [6.767, 10.321, 22.054], [5.293, 3.322, 23.443], [3.171, 1.497, 16.709], [8.164, 8.643, 20.179], [6.769, 6.823, 22.059], [5.301, 10.32, 23.444], [1.517, 10.322, 22.057], [4.043, 10.318, 21.863], [2.953, 6.83, 18.285], [9.293, 6.823, 21.859], [0.581, 10.382, 18.082], [2.636, 8.573, 22.346], [2.63, 1.572, 22.346], [2.957, 1.622, 20.138], [2.939, 5.119, 20.241], [1.52, 6.824, 22.051], [0.49, 3.332, 17.989], [0.044, 3.32, 23.446], [6.898, 5.172, 16.395], [7.885, 8.572, 22.347], [1.2, 8.57, 23.869], [5.478, 1.547, 19.919], [8.416, 0.386, 15.769], [7.584, 5.36, 11.641], [9.667, 4.304, 16.103], [3.788, 8.854, 11.361], [10.126, 6.163, 11.411], [5.74, 3.296, 18.158], [0.211, 5.058, 19.926], [1.626, 5.236, 16.389], [4.846, 2.765, 15.87], [3.299, 3.394, 12.5], [4.345, 5.485, 16.106], [2.739, 6.883, 14.496], [3.022, 3.503, 18.295], [10.249, 1.712, 12.366], [6.999, 8.808, 13.578], [4.0, 10.174, 16.767], [5.562, 3.975, 12.906], [8.735, 8.83, 15.276], [9.577, 2.263, 14.957]]}, "structure_after_r2SCAN": {"cell_angstrom": [10.5, 10.5, 29.0], "elements": "Si O Si O O O O O O Si O O Si O O O Si O O O Si O O O Si O O O O O Si O Si Si Si Si Si Si O O O O O Si Si O O O Si O O Si O Si Si O O Si O Si O O O O Si O O O O O Si O O Hf O O O O O O O O Hf Hf O Hf O O Hf O O O O O O O O O Hf Hf Hf Hf Hf Hf Hf O Hf O O O O O Hf Hf Hf Hf O O O Hf O O O Hf O O O Hf O O O O O Hf Hf O O O O Hf O Hf O O Mg O Pm Pm Pm O O O Pm Pm O O O O Pm Mg O O O", "tags": "0010100110000100011111110000010100001110001101101101011001100100011011102112212211121121212121122212121112211112112122112222112222121221121212211111111111111111111", "positions_angstrom": [[4.132, 8.754, 5.829], [2.688, 8.373, 5.127], [0.438, 2.808, 11.191], [7.721, 10.191, 6.19], [9.643, 7.88, 12.74], [3.812, 10.216, 6.437], [1.936, 1.716, 5.947], [4.134, 3.19, 10.085], [5.844, 10.206, 12.412], [5.612, 3.394, 6.541], [0.353, 2.418, 8.037], [10.269, 0.332, 6.543], [8.254, 7.881, 8.364], [9.656, 3.049, 10.162], [8.756, 3.938, 7.799], [3.432, 5.638, 8.247], [9.342, 2.672, 8.631], [0.815, 4.169, 11.943], [3.135, 9.029, 16.139], [6.768, 3.146, 10.57], [6.397, 6.398, 15.926], [5.788, 5.442, 9.915], [8.365, 3.072, 12.784], [1.354, 6.428, 9.9], [0.407, 1.832, 6.499], [3.043, 1.366, 8.217], [9.001, 9.326, 8.347], [4.945, 4.82, 6.118], [0.233, 7.231, 5.448], [1.792, 2.303, 10.438], [9.237, 6.753, 5.887], [3.545, 7.881, 9.592], [8.638, 3.799, 6.172], [2.546, 6.866, 8.872], [3.883, 5.871, 6.692], [1.753, 7.31, 5.974], [2.782, 8.549, 14.659], [7.159, 3.807, 12.044], [3.758, 0.667, 10.704], [9.83, 2.774, 5.672], [2.514, 5.866, 5.797], [5.71, 3.415, 8.145], [5.85, 10.043, 14.979], [3.443, 5.632, 15.123], [7.04, 8.724, 5.971], [10.368, 6.27, 14.601], [3.605, 9.533, 13.562], [8.46, 1.379, 8.153], [5.602, 3.832, 9.668], [8.615, 0.535, 13.731], [4.424, 7.41, 6.717], [10.232, 7.856, 14.313], [5.634, 8.903, 5.167], [6.832, 6.412, 10.733], [9.365, 1.908, 13.415], [9.16, 6.843, 7.51], [8.917, 5.226, 5.459], [3.183, 1.798, 9.763], [8.016, 7.14, 9.79], [3.354, 1.25, 6.648], [6.888, 8.104, 7.493], [1.215, 8.594, 14.278], [7.098, 3.296, 5.876], [4.581, 2.198, 6.137], [8.854, 0.055, 7.303], [3.384, 4.35, 14.168], [4.519, 1.575, 13.846], [1.863, 7.658, 7.594], [6.164, 7.593, 11.546], [6.593, 7.318, 14.672], [4.99, 0.05, 13.737], [8.114, 7.74, 5.224], [10.082, 1.77, 23.566], [10.439, 10.599, 19.385], [6.412, 7.143, 17.438], [7.274, 1.768, 23.616], [10.083, 5.272, 23.563], [6.44, 10.383, 17.87], [2.344, 3.519, 21.804], [4.839, 8.768, 23.567], [3.78, 10.376, 18.236], [0.964, 8.834, 19.704], [2.454, 5.328, 18.254], [0.878, 10.517, 23.192], [8.997, 1.771, 19.804], [7.635, 1.73, 18.146], [4.834, 1.775, 23.562], [9.097, 3.646, 17.841], [8.711, 1.769, 22.093], [8.889, 6.991, 18.058], [4.875, 7.018, 21.607], [3.707, 8.684, 19.986], [10.089, 8.77, 23.566], [7.469, 1.762, 16.16], [6.243, 5.364, 19.572], [4.831, 5.272, 23.567], [7.272, 5.268, 23.617], [4.868, 3.526, 21.607], [7.752, 5.203, 18.239], [6.128, 7.019, 23.192], [2.418, 8.758, 18.24], [3.462, 5.27, 22.091], [10.414, 3.474, 19.457], [7.758, 8.746, 18.274], [5.017, 7.011, 19.502], [7.594, 3.519, 21.803], [0.88, 7.019, 23.188], [1.052, 1.799, 19.68], [8.998, 10.456, 17.772], [1.173, 7.073, 17.94], [6.297, 8.636, 19.67], [10.12, 3.518, 21.609], [5.1, 3.535, 19.507], [2.658, 1.784, 18.106], [8.71, 5.269, 22.092], [5.194, 10.459, 19.589], [10.122, 10.518, 21.608], [2.024, 5.27, 23.614], [8.97, 5.213, 19.938], [10.36, 7.031, 19.482], [2.023, 1.768, 23.62], [7.28, 8.77, 23.618], [7.597, 10.518, 21.8], [6.123, 3.519, 23.19], [4.016, 1.683, 16.538], [8.95, 8.834, 19.893], [7.598, 7.02, 21.806], [6.13, 10.517, 23.191], [2.347, 10.52, 21.804], [4.873, 10.516, 21.61], [3.695, 7.02, 18.024], [10.123, 7.02, 21.606], [1.326, 10.591, 17.839], [3.466, 8.77, 22.093], [3.46, 1.77, 22.093], [3.746, 1.821, 19.885], [3.727, 5.312, 19.986], [2.35, 7.021, 21.798], [1.231, 3.486, 17.743], [0.874, 3.518, 23.193], [7.512, 5.214, 16.132], [8.715, 8.769, 22.094], [2.03, 8.768, 23.616], [6.246, 1.718, 19.676], [8.839, 0.297, 15.691], [7.768, 5.345, 11.614], [10.441, 4.384, 15.88], [4.261, 9.006, 11.258], [10.299, 6.106, 11.44], [6.469, 3.476, 17.932], [0.983, 5.239, 19.673], [2.254, 5.394, 16.176], [5.581, 3.038, 15.682], [3.665, 3.07, 12.508], [4.959, 5.529, 15.811], [3.324, 7.042, 14.313], [3.761, 3.708, 18.048], [10.487, 1.658, 12.224], [7.511, 8.877, 13.407], [4.758, 10.328, 16.55], [5.806, 3.892, 12.881], [9.199, 8.789, 15.174], [10.081, 2.511, 14.73]]}, "notes_on_the_results": {"known_limit": "Where our DFT code holds a lanthanide's 4f shell in the core, it uses pslibrary's PAW files with an added f projector. That projector was set by agreement with VASP, so a repeat in VASP isn't wholly independent. "}, "run_times": ["melt and quench of 2 cells with the learned potential PET-MAD, 64 runs (163 atoms): 2,687 to 6,973 s each on 4 vCPUs (AMD EPYC, Intel Xeon).", "r²SCAN relaxation in our DFT code, 128 runs (163 atoms): 160 to 1,145 s each on 16 vCPUs (AMD EPYC, Intel Xeon).", "HSE06 single point in our DFT code, 4 runs (163 atoms): 549 to 961 s each on 16 vCPUs (AMD EPYC, Intel Xeon)."]}